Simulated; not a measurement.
{"formula": "AgMgRuF6", "space_group": "P-31c", "property": "lattice thermal conductivity", "of": {"temperature_K": 600}, "method": {"name": "the phonons' Boltzmann equation with three-phonon, four-phonon and isotope scattering but none by spins, and wave-like tunnelling between branches, on forces from r²SCAN", "program": "The DFT code, phono3py 4.13 and FourPhonon 1.3, with our own scripts for the force constants", "known_error": "In our tests near 300 K, some in PBEsol, crystals that were too anharmonic for this method or had imaginary modes came out at 0.3 to 4 times the measured value."}, "notes": ["The crystal is taken as perfectly ordered, and any mixing of its elements on one kind of site, as in a solid solution, would usually lower the conductivity, and greatly if their masses differ widely.", "The forces are those of the ferromagnetic state that was calculated, at 0 K. Heat that the spins carry is left out, and so is their scattering of phonons. That scattering would lower the lattice's part, above all where the spins are disordered. In our test at 300 K, MnF₂, MnO and MnTe, and NiO and Fe₂O₃ with a U, came out at 0.7 to 1.4 times their measured conductivities, but Cr₂O₃ at 3.4 times.", "Wavevectors q are in the reciprocal axes of the conventional cell.", "The remaining notes are on the crystal's structure and ground state.", "r²SCAN can choose the wrong magnetic order, or give one to a crystal that really has none."], "caution": "Some of these results are doubtful; see the notes after them.", "values": {"conductivity_W_per_m_K": null}, "structure": {"cell": {"a": 5.303, "c": 10.367}, "sites": [["Ag", "2b", 0, 0, 0], ["Mg", "2c", "1/3", "2/3", 0.25], ["Ru", "2d", "2/3", "1/3", 0.25], ["F", "12i", 0.0013, 0.3579, 0.1488]], "relaxed_in": "r²SCAN", "starting_structure": "a calculated one from the Alexandria database"}, "ground_state": {"method": "r²SCAN", "program": "dft", "energy_above_hull_meV_per_atom": 64, "magnetic_order": "ferromagnetic", "kind_of_order_is_decided_in_this_method": false}, "notes_on_the_results": {"notes": ["The conductivity isn't settled, since in displacements as large as thermal motion's at 600 K the cubic forces are 30.8% of the harmonic ones, and we trust force constants of the lattice at rest only up to 30%. The fitted force constants give no imaginary phonon.", "Its phonons' widths are on average 11.9% of their frequencies, where we trust this perturbation theory only up to 8%. The solution itself came to 0.97 W/(m K), as a mean over directions. That and the figures below may be far off, and count as no values. In our tests, crystals that were too anharmonic mostly came out at 0.4 to 0.9 times their measured conductivities, but CuI at 4 times. The force constants were fitted to the forces in 78 randomly displaced supercells, with Born charges found by perturbation theory with PBEsol+U, on the crystal as relaxed in that, with a U of 3.5 eV on Ru.", "By direction, the solution came to 1.18 W/(m K) in the plane of a and b, and 0.56 along c.", "The heat capacity is 2.83 MJ/(m³ K). In displacements as large as classical thermal motion's, the cubic forces are 31% of the harmonic ones. The strongest bonds set that figure, which says little of a loosely held atom. Over all the modes, most of which carry little heat, the phonons' widths are on average 11.9% of their frequencies. Four-phonon collisions make 25% of the scattering of those that carry the heat.", "Half of the heat is carried by phonons below 49 cm⁻¹, and nine tenths below 224, in a spectrum that reaches 555 and whose widest gap runs from 308 to 343. Half is carried by free paths of over 2.5 nm, in modes that hold 1.6% of the heat capacity. Half is carried by phonons that are faster than 1.7 km/s, and half by those that live longer than 1.4 ps. These medians follow whichever modes still carry the heat, so more scattering can raise them. Those figures are of the mean over directions. In the worst one, half of the heat is carried by modes that hold 0.63% of the heat capacity, and the carriers' velocities have a median component that way of 1.3 km/s, and their lifetimes a median of 1.7 ps. In the best, those are 1.1%, 1.4 km/s and 1.4 ps.", "By frequency, in steps of 50 cm⁻¹ from zero, the shares of the heat are 51, 28, 6, 3, 2, 2, 0, 2 and 1%, with 5% above 450. By branch, counted from the lowest at each wavevector, the first 6 carry 15, 17, 21, 10, 9 and 5%, and the other 48 together 23%.", "These are the 8 modes with the largest shares of the heat on this mesh of 405 wavevectors, each with its number of equivalent wavevectors, its frequency, speed and lifetime, and their joint share: branch 3 at q = (1/9, 0, 0), ×6, 37 cm⁻¹, 4.4 km/s, 3.8 ps, 7.6%; branch 3 at q = (1/9, 0, 1/5), ×12, 42 cm⁻¹, 3.9 km/s, 1.7 ps, 4.4%; branch 2 at q = (1/9, 0, 1/5), ×12, 21 cm⁻¹, 2.2 km/s, 5.0 ps, 4.1%; branch 1 at q = (1/9, 0, 1/5), ×12, 19 cm⁻¹, 1.7 km/s, 6.0 ps, 3.0%; branch 2 at q = (1/9, 0, 0), ×6, 19 cm⁻¹, 2.4 km/s, 4.3 ps, 2.5%; branch 5 at q = (1/9, 0, 2/5), ×12, 53 cm⁻¹, 3.2 km/s, 1.7 ps, 2.4%; branch 3 at q = (0, 0, 1/5), ×2, 21 cm⁻¹, 3.2 km/s, 7.0 ps, 2.1%; branch 1 at q = (1/9, 0, 0), ×6, 15 cm⁻¹, 1.7 km/s, 6.8 ps, 2.1%. The modes nearest Γ also stand for the longer waves that the mesh misses, so their shares, and those of the lowest frequencies, depend on the mesh. The four-phonon rates are sampled at random, so the lifetime and share of a mode that is scattered mostly that way can be far off.", "It would be 16% higher without four-phonon scattering, the same with one isotope of each element, and the same by relaxation times, which treat every collision as resisting the flow. Tunnelling between modes gives 54% of it, or 0.52 W/(m K), which is left out of the shares of the heat above. Our own correction for the longest sound waves, which phono3py's mesh samples poorly, gives 5% of the conductivity. In grains of 100 nm, whose walls scatter every phonon, it is 0.95 W/(m K), or 98% as much. That includes 0.52 W/(m K) of tunnelling, which was calculated again with the walls' scattering added to the modes' widths. Of the heat in those grains, tunnelling aside, half is carried below 51 cm⁻¹ and nine tenths below 272, and the lowest three branches carry 51%. With tunnelling, the conductivity within such a grain is 1.15 W/(m K) along a, 1.15 along b and 0.54 along c. Tunnelling isn't calculated again for the mean values without four-phonon scattering and with one isotope of each element, but is held at 0.52 W/(m K).", "By the fitted force constants, the lowest optical mode at Γ is 48 cm⁻¹, moving the atoms mostly perpendicular to c, with 48% of its kinetic energy on F and 42% on Ru; and the lowest mode of the waves that double the cell, at A, is 29 cm⁻¹, moving the atoms mostly perpendicular to c, with 36% of its kinetic energy on F, 32% on Ru and 24% on Ag. Under 40 cm⁻¹ the fit can be off by tens of cm⁻¹, and can hide a weak instability. A mode can be low because its atoms are heavy, so these shares needn't show which atom is held most loosely.", "At 600 K its phonons are strongly damped. Heat then also shifts their frequencies, which is left out, and can change the value by a third or more.", "A separate calculation of its harmonic spectrum, by frozen waves, found no imaginary mode at its own wavevectors.", "The remaining notes are on the crystal's structure and ground state.", "The magnetic order is undecided, since the lowest states are too close to rank with confidence.", "The gap depends on the order: in r²SCAN and on the same k-points, another state, with opposed spins and no net moment, has a gap that is 0.07 eV wider.", "Without a U, the gap in r²SCAN of a compound with moments on an open d shell can be several times too narrow.", "The ground state leaves out spin–orbit coupling, which is strong on Ru, and can change or remove the moments, and with them the order and any gap."]}, "run_times": {"this_property": ["Drawing of randomly displaced supercells: 2 s on 4 vCPUs (AMD EPYC).", "r²SCAN single point, 82 runs (spin-polarised): from 27 s (54 atoms, 2×2×2 k-mesh) to 6.0 min (90 atoms, 2×2×2 k-mesh) on 16 vCPUs, summing to 2.7 h.", "PBEsol+U single point, 5 runs (18 atoms, spin-polarised): from 9 s (32 k-points, light settings) to 26 s (196 k-points) on 4 vCPUs (Intel Xeon), summing to 69 s.", "PBEsol+U search for the lowest filling of the orbitals, 2 runs (18 atoms, 12 k-points, spin-polarised, light settings): 7 s to 3.8 min each on 4 vCPUs (Intel Xeon).", "PBEsol+U relaxation (18 atoms, 48 k-points, spin-polarised, 5 steps): 18 s on 4 vCPUs (Intel Xeon).", "PBEsol+U single point with band energies (18 atoms, 196 k-points, bands at 35 k-points, spin-polarised): 7 s on 16 vCPUs (AMD EPYC).", "PBEsol+U single point with band energies (18 atoms, 196 k-points, bands at 3 k-points, spin-polarised): 22 s on 4 vCPUs (Intel Xeon).", "PBEsol+U DFPT permittivity and Born charges with their ground state (18 atoms, 75 k-points, 144-point k-mesh for the field's response in a reduced basis, spin-polarised): 5.5 min on 16 vCPUs (Intel Xeon).", "phono3py and FourPhonon, phonon Boltzmann transport with three-phonon scattering and randomly sampled four-phonon processes, after a fit of force constants to given forces (18 atoms, 405 three-phonon q-points): 3.2 min on 16 vCPUs (Intel Xeon).", "Together these used 46 vCPU-hours."]}}